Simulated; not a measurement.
{"formula": "TiPdZn", "space_group": "P4/nmm", "property": "plasma frequency and Fermi velocity", "method": {"name": "r²SCAN", "program": "The DFT code and BoltzTraP2 26.3.1", "known_error": "In our tests on 28 metals, its plasma frequencies missed the measured ones by 13% in the median and were mostly too high, most of all in the magnets Fe and FeSn, at 1.7 and 2.6 times the measured."}, "notes": ["BoltzTraP2 interpolated the bands from 528 irreducible k-points. The sums over the Fermi surface are at 300 K, without spin–orbit coupling. The plasma frequency is Drude's, unscreened. All electrons are taken to have one mean free path λ, which isn't calculated. Correlations that make electrons heavier are left out."], "caution": "The crystal's structure or ground state is in some doubt; see the notes after the results.", "structure": {"origin_choice": 2, "cell": {"a": 3.139, "c": 9.072}, "sites": [["Ti", "2c", 0.25, 0.25, 0.0945], ["Pd", "2c", 0.25, 0.25, 0.7368], ["Zn", "2c", 0.25, 0.25, 0.4236]], "relaxed_in": "r²SCAN", "starting_structure": "a calculated one from the Open Quantum Materials Database"}, "values": {"plasma_frequency_eV": 4.97, "rms_fermi_velocity_1e5_m_per_s": 5.15, "resistivity_times_mean_free_path_1e-16_ohm_m2": 11.3, "lowest_plasma_frequency_eV": 3.42, "highest_plasma_frequency_eV": 5.58, "resistivity_times_mean_free_path_along_best_axis_1e-16_ohm_m2": 9.33, "resistivity_times_mean_free_path_along_worst_axis_1e-16_ohm_m2": 19.7}, "ground_state": {"method": "r²SCAN", "program": "dft", "energy_above_hull_meV_per_atom": 49, "magnetic_order": "none"}, "notes_on_the_results": {"notes": ["The plasma frequency is 5.58 eV in the ab plane and 3.42 along c, with a root mean square of 4.97. On their own k-mesh, these sums have 0.53 states per eV and atom at the Fermi level.", "The resistivity times λ is 9.33 × 10⁻¹⁶ Ω m² in the ab plane and 19.7 along c, with a harmonic mean of 11.3.", "The remaining notes are on the crystal's structure and ground state.", "The crystal lies 49 meV per atom above another structure of this formula, one built by analogy with a form of TiPtAl, in space group P6_3/mmc."]}, "run_times": {"this_property": ["r²SCAN single point with band energies, 4 runs (6 atoms, 486 k-points): from 8 s (bands at 98 k-points) to 24 s (bands at 320 k-points) on 4 vCPUs (Intel Xeon), summing to 59 s.", "r²SCAN single point with band energies (6 atoms, 486 k-points, bands at 528 k-points): 11 s on 16 vCPUs (Intel Xeon).", "BoltzTraP2, band interpolation and Boltzmann transport, 3 runs (6 atoms, 4 bands): from 4 s (98 irreducible k-points) to 6 s (528 irreducible k-points) on 4 vCPUs (AMD EPYC), summing to 15 s.", "Together these used 7.9 vCPU-minutes."]}}